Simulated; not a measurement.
{"formula": "Sn2TeS6", "space_group": "P-31m", "property": "Seebeck coefficient against doping and temperature", "of": {"carriers": "holes"}, "method": {"name": "Boltzmann equation at a constant relaxation time, on HSE06's bands with spin–orbit coupling, as our own script fitted them to its levels and r²SCAN's", "program": "The DFT code and BoltzTraP2 26.3.1", "known_error": "In our tests on 16 doped crystals with gaps under 1 eV in r²SCAN, it missed 66 measured coefficients by 20 μV/K in the median, and nine in ten by under 70."}, "notes": ["BoltzTraP2 interpolated the bands from 144 k-points that symmetry leaves distinct, and misses further points near the edges by about 1 meV.", "Each mass is that of one parabolic band with as many holes and the same conductivity or Seebeck coefficient.", "The values without an axis are for grains of all orientations side by side.", "While one sign of carrier conducts, the coefficient depends on how the relaxation time changes with energy, and not on its length. The second set of values has scattering in proportion to the density of states, which in doped crystals missed measurements by more, nearly always falling short, and sometimes had the wrong sign.", "The highest power factor is sought among the dopings of 10¹⁷ to 10²¹ per cm³ that give the coefficient the carriers' own sign, and leave the Fermi level within 0.5 eV of the gap.", "Doping only moves the Fermi level in the static crystal's bands, which is crude at 10²¹ per cm³. Phonon drag and polarons are left out, and whether the crystal can be so doped or so heated isn't calculated.", "The remaining notes are on the crystal's structure and ground state.", "Without spin–orbit coupling, a narrow gap in r²SCAN+rVV10 of a compound of Sb, Te, Hg or Tl can be too wide as well as too narrow."], "caution": "Some of these results are doubtful; see the notes after them.", "structure": {"cell": {"a": 6.427, "c": 5.988}, "sites": [["Sn", "2c", "1/3", "2/3", 0], ["Te", "1a", 0, 0, 0], ["S", "6k", 0.3456, 0, 0.2485]], "relaxed_in": "r²SCAN+rVV10", "starting_structure": "a calculated one from the Alexandria database"}, "values": {"net_doping_per_cm3": [1e+18, 1e+19, 1e+20, 1e+21], "seebeck_coefficient_microvolt_per_K": {"300 K": [536, 338, 151, 44], "600 K": [622, 424, 231, 86], "900 K": [671, 479, 284, 117]}, "seebeck_coefficient_with_scattering_by_density_of_states_microvolt_per_K": {"300 K": [502, 305, 120, 13], "600 K": [575, 377, 183, 33], "900 K": [616, 421, 226, 59]}, "seebeck_coefficient_by_axis_microvolt_per_K": {"a": {"300 K": [557, 359, 167, 50], "600 K": [642, 444, 250, 97], "900 K": [689, 499, 303, 129]}, "c": {"300 K": [514, 317, 130, 27], "600 K": [590, 392, 200, 52], "900 K": [636, 440, 245, 78]}}, "conductivity_over_relaxation_time_1e18_per_ohm_m_s": {"300 K": [0.025, 0.26, 2.6, 26], "600 K": [0.026, 0.26, 2.6, 25], "900 K": [0.026, 0.26, 2.5, 24]}, "conductivity_over_relaxation_time_by_axis_1e18_per_ohm_m_s": {"a": {"300 K": [0.019, 0.2, 2.2, 28], "600 K": [0.024, 0.24, 2.5, 28], "900 K": [0.025, 0.25, 2.6, 27]}, "c": {"300 K": [0.038, 0.38, 3.5, 20], "600 K": [0.032, 0.31, 3.0, 19], "900 K": [0.026, 0.26, 2.5, 17]}}, "undoped_seebeck_coefficient_microvolt_per_K": {"900 K": -227}, "undoped_seebeck_coefficient_with_scattering_by_density_of_states_microvolt_per_K": {"900 K": 39}, "undoped_seebeck_coefficient_by_axis_microvolt_per_K": {"a": {"900 K": -362}, "c": {"900 K": 319}}, "undoped_conductivity_over_relaxation_time_1e18_per_ohm_m_s": {"900 K": 0.0028}, "undoped_conductivity_over_relaxation_time_by_axis_1e18_per_ohm_m_s": {"a": {"900 K": 0.0034}, "c": {"900 K": 0.0017}}, "undoped_carriers_of_each_sign_per_cm3": {"900 K": 4.4e+16}, "fermi_level_below_the_valence_band_top_eV": {"300 K": [-0.1, -0.04, 0.04, 0.26], "600 K": [-0.25, -0.13, 0.01, 0.24], "900 K": [-0.42, -0.24, -0.05, 0.22]}, "conductivity_mass_in_electron_masses": {"300 K": [1.1, 1.1, 1.1, 1.1], "600 K": [1.1, 1.1, 1.1, 1.1], "900 K": [1.1, 1.1, 1.1, 1.2]}, "seebeck_mass_in_electron_masses": {"300 K": [1.4, 1.4, 1.3, 1.5], "600 K": [1.4, 1.4, 1.3, 1.5], "900 K": [1.4, 1.4, 1.4, 1.5]}, "highest_power_factor_over_relaxation_time_1e10_W_per_m_K2_s": {"300 K": 6.0, "600 K": 18, "900 K": 33}, "doping_at_that_power_factor_per_cm3": {"300 K": 1e+20, "600 K": 7e+20, "900 K": 7e+20}, "seebeck_coefficient_at_that_power_factor_microvolt_per_K": {"300 K": 134, "600 K": 101, "900 K": 136}, "gap_of_these_bands_eV": 1.36}, "ground_state": {"method": "r²SCAN+rVV10", "program": "dft", "energy_above_hull_meV_per_atom": 38, "magnetic_order": "none"}, "notes_on_the_results": {"notes": ["The bands are r²SCAN's, corrected by a fit to HSE06's own levels at 43 k-points. Near the edges the fit misses a point that is left out of it by about 2 meV, on average.", "The bands have a gap of 1.36 eV, against a gap of 0.97 eV in r²SCAN with spin–orbit coupling.", "Within 0.3 eV of their top, the valence bands have maxima at A (one valley). Valleys with a barrier of under 15 meV between them count as one.", "The undoped values hang on the gap, and the coefficient above all on the assumption that electrons and holes have the same relaxation time. At 900 K the two sets disagree even in its sign, so the bands alone don't settle it. At 900 K they hold only for a perfect crystal, since a real one's defects can outnumber so few carriers. At 300 and 600 K the gap is too wide for the sums to give them."]}, "run_times": {"this_property": ["r²SCAN single point, 2 runs (9 atoms): 7 s (4×4×4 k-mesh) and 16 s (252 k-points) on 4 vCPUs (AMD EPYC).", "r²SCAN single point with band energies, 4 runs (9 atoms, 4×4×4 k-mesh): from 12 s (bands at 21 k-points) to 16 s (bands at 45 k-points) on 4 vCPUs (AMD EPYC), summing to 56 s.", "r²SCAN+SOC single point with band energies, 3 runs (9 atoms, 4×4×4 k-mesh): from 6 s (bands at 14 k-points) to 18 s (bands at 130 k-points) on 16 vCPUs (AMD EPYC), summing to 35 s.", "r²SCAN+SOC single point with band energies, 2 runs (9 atoms, 4×4×4 k-mesh): 12 s (bands at 3 k-points) and 14 s (bands at 7 k-points) on 4 vCPUs (Intel Xeon).", "Gaussian-process model of a hybrid's correction to the bands, 3 runs: 1 to 2 s each on 4 vCPUs (AMD EPYC), summing to 5 s.", "HSE06+SOC single point with band energies, 2 runs (9 atoms, 3×3×3 k-mesh, light settings): 67 s (bands at 20 k-points) and 76 s (bands at 16 k-points) on 16 vCPUs (AMD EPYC).", "BoltzTraP2, band interpolation and Boltzmann transport (9 atoms, 5 bands, 144 irreducible k-points): 6 s on 4 vCPUs (AMD EPYC).", "BoltzTraP2, band interpolation and search for valleys (9 atoms, 5 bands, 144 irreducible k-points): 4 s on 4 vCPUs (AMD EPYC).", "Together these used 55 vCPU-minutes."]}}